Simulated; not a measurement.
{"material": "amorphous In₀.₇Sc₀.₃O₁.₂₉N₀.₁₄ on Si", "family": "amorphous insulators on silicon, germanium and other cubic channels", "design": {"channel": "Si", "host": "In", "guest": "Sc", "share": 0.3, "nitrogen": 0.1}, "what": "one periodic stack of amorphous In₀.₇Sc₀.₃O₁.₂₉N₀.₁₄ and Si(001), with two interfaces", "formula": "In37Sc16N9O82Si88", "method": "A stack is periodic, with two abrupt interfaces on Si(001), and has no native oxide, interlayer, hydrogen or fixed charge. The insulator has just enough extra anions to take the electrons of the faces' cut bonds. The insulator was melted and quenched between the faces by the learned potential PET-MAD, with every mass set to 25 u, under restraints that keep the channel whole, its back bonds free of anions, the anions apart and the film unpolarised. Then r²SCAN relaxed it for up to about eight steps at one k-point, with the channel's inner planes held, and lined up the two sides by the potentials at their atoms. The insulator's edges are medians over 6 cells of the glass alone, which PET-MAD quenched and r²SCAN relaxed. They are from PBE0 with 1/ε∞ of exact exchange, in one snapshot of PET-MAD's zero-point and 300 K vibrations. The channel's edges are HSE06's at r²SCAN's lattice, with the valence edge raised as spin–orbit coupling raises r²SCAN's. The code is our DFT code, but for the channel's lattice and spin–orbit shift and the glass's ε∞, which are VASP's.", "check_against_measurements": {"summary": "This method failed its check, against internal photoemission from one group on 12 channels and photoemission from seven groups on silicon. Between channels, a change in the insulator's conduction edge over the channel's valence edge was 0.68 eV off (root mean square), where 0.5 was allowed and predicting no change gives 0.70. A change of insulator was 0.69 eV off for electrons, against 0.64, and 0.87 for holes, against 0.92. Without silica, both were about twice as far off as predicting no change. Against internal photoemission, the conduction edges of insulators other than silica lay 0.5 eV too low on silicon, on average, and 0.5 eV too high on germanium. Barriers for holes were 0.7 eV too high on average, and Al₂O₃'s and HfO₂'s on silicon 0.9 to 2.3 eV too high. Nine of the alloy channels weren't compared, SiGe among them. The channel's gap, which the barrier for electrons subtracts, is unchecked, as are the density, the permittivity and the bonds.", "properties": {}}, "caveats": ["The potential feels no long-range field, and it sets where the ions near the interface end up, and so the interface's dipole. Melting eight pairs again in r²SCAN moved their mean barriers by up to 0.7 eV, and the standard errors leave that out.", "A stack has a gap if r²SCAN gives it over 0.3 eV at its one k-point. The others are averaged in, and the mean is unsound if they are the majority.", "By our own rule, a cell is partly crystallised if its cations' strongest Bragg peak is over half a perfect crystal's. Glassy ones have 0.15 to 0.4 of it, and some lie between.", "The hybrid's gaps of these glasses can miss those of real films by about 2 eV either way. Silica's is 9.9 eV against a measured 8.9 (Afanas'ev and Stesmans, 2000)."], "this_stack": {"electron_barrier_ev": null, "hole_barrier_ev": null, "r2scan_gap_at_one_k_point_ev": 0.085}, "mean_of_all_stacks": {"electron_barrier_ev": null, "hole_barrier_ev": null, "percent_with_a_gap": 20.0}, "partly_crystallised": false, "strongest_bragg_peak_of_the_cations": 0.272, "mean_atom_of_the_channel_faces": {"bonds_to_insulator_anions": 2.062, "bonds_to_insulator_cations": 0.0, "bonds_along_the_face": 0.0, "share_with_under_four_bonds": 0.0}, "largest_force_left_ev_angstrom": 0.12, "quench_ps": 14.4, "structure_from_learned_potential": {"lattice_angstrom": [[10.88, 0.0, 0.0], [0.0, 10.88, 0.0], [0.0, 0.0, 32.273]], "sites_fractional": [["Si", 0.9766, 0.984, 0.4286], ["Si", 0.259, 0.2897, 0.4214], ["Si", 0.9646, 0.4878, 0.4251], ["Si", 0.3125, 0.7308, 0.4327], ["Si", 0.4763, 0.9741, 0.4245], ["Si", 0.7721, 0.2672, 0.4304], ["Si", 0.4976, 0.4724, 0.4204], ["Si", 0.7674, 0.7749, 0.4204], ["Si", 0.1144, 0.3873, 0.3796], ["Si", 0.3639, 0.1227, 0.3839], ["Si", 0.1126, 0.8707, 0.3854], ["Si", 0.3936, 0.6189, 0.3787], ["Si", 0.633, 0.3586, 0.3804], ["Si", 0.8782, 0.1296, 0.3846], ["Si", 0.6244, 0.8831, 0.3797], ["Si", 0.8684, 0.6263, 0.379], ["Si", 0.0004, 0.2499, 0.3386], ["Si", 0.2446, 0.9961, 0.3403], ["Si", 0.9982, 0.7476, 0.3379], ["Si", 0.2502, 0.5043, 0.3379], ["Si", 0.4963, 0.2423, 0.3391], ["Si", 0.7532, 0.0075, 0.339], ["Si", 0.5064, 0.7532, 0.3369], ["Si", 0.7459, 0.4965, 0.3379], ["Si", 0.125, 0.125, 0.295], ["Si", 0.375, 0.375, 0.295], ["Si", 0.125, 0.625, 0.295], ["Si", 0.375, 0.875, 0.295], ["Si", 0.625, 0.125, 0.295], ["Si", 0.875, 0.375, 0.295], ["Si", 0.625, 0.625, 0.295], ["Si", 0.875, 0.875, 0.295], ["Si", 0.0, 0.0, 0.2528], ["Si", 0.25, 0.25, 0.2528], ["Si", 0.0, 0.5, 0.2528], ["Si", 0.25, 0.75, 0.2528], ["Si", 0.5, 0.0, 0.2528], ["Si", 0.75, 0.25, 0.2528], ["Si", 0.5, 0.5, 0.2528], ["Si", 0.75, 0.75, 0.2528], ["Si", 0.125, 0.375, 0.2107], ["Si", 0.375, 0.125, 0.2107], ["Si", 0.125, 0.875, 0.2107], ["Si", 0.375, 0.625, 0.2107], ["Si", 0.625, 0.375, 0.2107], ["Si", 0.875, 0.125, 0.2107], ["Si", 0.625, 0.875, 0.2107], ["Si", 0.875, 0.625, 0.2107], ["Si", 0.0, 0.25, 0.1686], ["Si", 0.25, 0.0, 0.1686], ["Si", 0.0, 0.75, 0.1686], ["Si", 0.25, 0.5, 0.1686], ["Si", 0.5, 0.25, 0.1686], ["Si", 0.75, 0.0, 0.1686], ["Si", 0.5, 0.75, 0.1686], ["Si", 0.75, 0.5, 0.1686], ["Si", 0.125, 0.125, 0.1264], ["Si", 0.375, 0.375, 0.1264], ["Si", 0.125, 0.625, 0.1264], ["Si", 0.375, 0.875, 0.1264], ["Si", 0.625, 0.125, 0.1264], ["Si", 0.875, 0.375, 0.1264], ["Si", 0.625, 0.625, 0.1264], ["Si", 0.875, 0.875, 0.1264], ["Si", 0.9993, 0.0053, 0.0837], ["Si", 0.2523, 0.2455, 0.0823], ["Si", 0.0073, 0.4973, 0.0843], ["Si", 0.2534, 0.7461, 0.0834], ["Si", 0.503, 0.0004, 0.0832], ["Si", 0.7559, 0.2442, 0.0817], ["Si", 0.5068, 0.4968, 0.0842], ["Si", 0.7468, 0.7515, 0.0837], ["Si", 0.1357, 0.3783, 0.0395], ["Si", 0.3802, 0.121, 0.0392], ["Si", 0.1307, 0.8829, 0.0446], ["Si", 0.3896, 0.6248, 0.0413], ["Si", 0.6328, 0.3741, 0.041], ["Si", 0.8852, 0.1259, 0.0352], ["Si", 0.6305, 0.8828, 0.0391], ["Si", 0.8817, 0.6271, 0.0454], ["Si", 0.9984, 0.2772, 0.9937], ["Si", 0.2719, 0.9751, 0.9966], ["Si", 0.9911, 0.7697, 0.0052], ["Si", 0.2925, 0.4766, 0.9982], ["Si", 0.4947, 0.2625, 0.9982], ["Si", 0.7812, 0.9744, 0.9925], ["Si", 0.4909, 0.7716, 0.9974], ["Si", 0.785, 0.4836, 0.0023], ["O", 0.9524, 0.5974, 0.8157], ["In", 0.2206, 0.7982, 0.6104], ["In", 0.8156, 0.2829, 0.7589], ["Sc", 0.5346, 0.9128, 0.5957], ["O", 0.0116, 0.5088, 0.9053], ["O", 0.5671, 0.7611, 0.6416], ["O", 0.8929, 0.7481, 0.8919], ["In", 0.0531, 0.1076, 0.6923], ["In", 0.243, 0.1021, 0.5971], ["O", 0.801, 0.2593, 0.9026], ["O", 0.8228, 0.1357, 0.5946], ["O", 0.6263, 0.2641, 0.6519], ["O", 0.5572, 0.7421, 0.5596], ["O", 0.2856, 0.756, 0.6808], ["In", 0.1176, 0.1359, 0.7892], ["In", 0.9483, 0.2872, 0.5953], ["In", 0.0997, 0.2074, 0.5121], ["O", 0.7534, 0.5436, 0.9573], ["O", 0.9879, 0.0583, 0.8833], ["In", 0.2781, 0.9488, 0.7015], ["Sc", 0.8819, 0.19, 0.8488], ["O", 0.5694, 0.0394, 0.5521], ["In", 0.0812, 0.4388, 0.7938], ["O", 0.1089, 0.5292, 0.5564], ["O", 0.0056, 0.7678, 0.526], ["O", 0.0626, 0.2535, 0.9492], ["O", 0.8718, 0.8754, 0.4397], ["O", 0.7859, 0.3306, 0.8211], ["In", 0.4276, 0.111, 0.514], ["In", 0.0605, 0.6661, 0.8672], ["O", 0.3633, 0.4176, 0.6417], ["Sc", 0.8027, 0.6996, 0.833], ["Sc", 0.4049, 0.657, 0.5404], ["In", 0.5351, 0.1582, 0.7516], ["N", 0.2448, 0.5108, 0.7582], ["Sc", 0.42, 0.4085, 0.7576], ["In", 0.2774, 0.8879, 0.8411], ["O", 0.4253, 0.274, 0.7065], ["O", 0.4219, 0.1984, 0.6005], ["O", 0.3115, 0.6491, 0.4754], ["O", 0.6793, 0.8078, 0.8713], ["O", 0.4911, 0.5415, 0.7128], ["O", 0.6211, 0.3461, 0.751], ["O", 0.0613, 0.7148, 0.6335], ["In", 0.4323, 0.6152, 0.6554], ["O", 0.1473, 0.2415, 0.7347], ["O", 0.5958, 0.5151, 0.6275], ["In", 0.4858, 0.3497, 0.5021], ["O", 0.0188, 0.5603, 0.4644], ["O", 0.7769, 0.8697, 0.7162], ["O", 0.1533, 0.7627, 0.8127], ["Sc", 0.3926, 0.2033, 0.8536], ["Sc", 0.6739, 0.659, 0.5994], ["In", 0.9127, 0.7992, 0.6735], ["In", 0.5664, 0.9277, 0.8394], ["N", 0.2408, 0.0788, 0.5304], ["N", 0.3603, 0.8493, 0.983], ["Sc", 0.6995, 0.6881, 0.9189], ["O", 0.0657, 0.704, 0.9691], ["O", 0.5267, 0.0317, 0.4659], ["In", 0.8412, 0.4364, 0.9091], ["O", 0.059, 0.2784, 0.8316], ["Sc", 0.7607, 0.1284, 0.6587], ["N", 0.1216, 0.9812, 0.7423], ["In", 0.2418, 0.7325, 0.9494], ["N", 0.994, 0.6967, 0.7218], ["O", 0.2674, 0.2585, 0.8965], ["O", 0.5614, 0.7188, 0.9572], ["O", 0.8266, 0.7703, 0.6123], ["O", 0.4095, 0.4665, 0.5506], ["O", 0.9287, 0.2427, 0.6647], ["In", 0.7303, 0.1334, 0.5335], ["O", 0.9242, 0.2741, 0.5299], ["O", 0.2565, 0.5332, 0.9522], ["O", 0.1719, 0.7769, 0.4224], ["O", 0.197, 0.5223, 0.8495], ["O", 0.0954, 0.9501, 0.5877], ["O", 0.7344, 0.1349, 0.7224], ["In", 0.9638, 0.623, 0.5865], ["O", 0.3307, 0.6398, 0.6009], ["N", 0.4284, 0.7895, 0.8162], ["O", 0.8868, 0.3795, 0.9865], ["O", 0.2511, 0.7723, 0.541], ["In", 0.8545, 0.5815, 0.7494], ["O", 0.3893, 0.3666, 0.9874], ["O", 0.1299, 0.4533, 0.6684], ["O", 0.378, 0.3809, 0.4289], ["Sc", 0.9448, 0.4243, 0.6783], ["O", 0.7768, 0.5103, 0.6922], ["Sc", 0.6355, 0.1652, 0.9033], ["O", 0.6598, 0.3342, 0.5453], ["In", 0.8444, 0.935, 0.8907], ["O", 0.5499, 0.4976, 0.4669], ["In", 0.2398, 0.4494, 0.5945], ["In", 0.9053, 0.9525, 0.5932], ["In", 0.8033, 0.426, 0.51], ["In", 0.134, 0.9198, 0.5218], ["O", 0.2277, 0.0692, 0.8425], ["In", 0.1726, 0.4141, 0.9039], ["In", 0.0313, 0.8263, 0.7692], ["O", 0.7369, 0.0614, 0.8581], ["O", 0.9047, 0.461, 0.6158], ["Sc", 0.6212, 0.4222, 0.6894], ["N", 0.2341, 0.1197, 0.6631], ["O", 0.5456, 0.2997, 0.87], ["O", 0.4088, 0.2467, 0.7927], ["O", 0.4576, 0.0165, 0.7093], ["O", 0.2035, 0.0228, 0.9553], ["O", 0.0358, 0.0289, 0.4729], ["O", 0.867, 0.8549, 0.8031], ["In", 0.6281, 0.4296, 0.8306], ["O", 0.7192, 0.5544, 0.8743], ["O", 0.7204, 0.2059, 0.4724], ["In", 0.1373, 0.636, 0.5044], ["O", 0.1393, 0.2758, 0.5828], ["Sc", 0.2486, 0.3071, 0.6874], ["O", 0.6119, 0.0065, 0.7827], ["O", 0.4821, 0.5227, 0.8028], ["O", 0.1946, 0.2851, 0.4659], ["O", 0.8029, 0.6004, 0.5451], ["O", 0.5628, 0.2035, 0.9599], ["O", 0.7048, 0.6271, 0.7858], ["In", 0.5384, 0.7004, 0.761], ["In", 0.8179, 0.7771, 0.5105], ["N", 0.95, 0.4136, 0.7448], ["O", 0.3616, 0.9344, 0.6121], ["Sc", 0.4705, 0.1458, 0.6576], ["Sc", 0.1417, 0.1213, 0.9081], ["O", 0.911, 0.1192, 0.7856], ["O", 0.7429, 0.0036, 0.945], ["O", 0.3892, 0.8571, 0.4393], ["O", 0.6152, 0.0112, 0.6454], ["Sc", 0.7864, 0.9877, 0.7657], ["In", 0.1659, 0.6121, 0.7063], ["In", 0.3108, 0.6259, 0.8102], ["N", 0.8564, 0.3921, 0.4469], ["In", 0.5273, 0.3593, 0.597], ["O", 0.8817, 0.8607, 0.9869], ["O", 0.7142, 0.7169, 0.4628], ["O", 0.2052, 0.7784, 0.8906], ["In", 0.5906, 0.8677, 0.6971], ["O", 0.4822, 0.0581, 0.876], ["O", 0.8159, 0.9509, 0.5364], ["O", 0.9213, 0.9904, 0.6584]]}, "structure_after_r2scan": {"lattice_angstrom": [[10.88, 0.0, 0.0], [0.0, 10.88, 0.0], [0.0, 0.0, 32.273]], "sites_fractional": [["Si", 0.9735, 0.9819, 0.4275], ["Si", 0.2557, 0.2882, 0.4218], ["Si", 0.962, 0.4867, 0.425], ["Si", 0.3106, 0.7305, 0.4333], ["Si", 0.4727, 0.9757, 0.4251], ["Si", 0.7679, 0.2676, 0.4299], ["Si", 0.4969, 0.4683, 0.4211], ["Si", 0.7648, 0.774, 0.4197], ["Si", 0.1123, 0.3864, 0.3786], ["Si", 0.3617, 0.1222, 0.3827], ["Si", 0.1114, 0.871, 0.3848], ["Si", 0.3933, 0.617, 0.3798], ["Si", 0.6309, 0.3577, 0.38], ["Si", 0.876, 0.13, 0.3847], ["Si", 0.6212, 0.8842, 0.3791], ["Si", 0.8671, 0.6257, 0.3776], ["Si", 0.9985, 0.2488, 0.3386], ["Si", 0.2427, 0.9941, 0.3401], ["Si", 0.9984, 0.7481, 0.3377], ["Si", 0.2506, 0.504, 0.3386], ["Si", 0.4949, 0.242, 0.339], ["Si", 0.7525, 0.007, 0.3391], ["Si", 0.5043, 0.7516, 0.3374], ["Si", 0.7447, 0.4948, 0.3378], ["Si", 0.125, 0.125, 0.295], ["Si", 0.375, 0.375, 0.295], ["Si", 0.125, 0.625, 0.295], ["Si", 0.375, 0.875, 0.295], ["Si", 0.625, 0.125, 0.295], ["Si", 0.875, 0.375, 0.295], ["Si", 0.625, 0.625, 0.295], ["Si", 0.875, 0.875, 0.295], ["Si", 0.0, 0.0, 0.2528], ["Si", 0.25, 0.25, 0.2528], ["Si", 0.0, 0.5, 0.2528], ["Si", 0.25, 0.75, 0.2528], ["Si", 0.5, 0.0, 0.2528], ["Si", 0.75, 0.25, 0.2528], ["Si", 0.5, 0.5, 0.2528], ["Si", 0.75, 0.75, 0.2528], ["Si", 0.125, 0.375, 0.2107], ["Si", 0.375, 0.125, 0.2107], ["Si", 0.125, 0.875, 0.2107], ["Si", 0.375, 0.625, 0.2107], ["Si", 0.625, 0.375, 0.2107], ["Si", 0.875, 0.125, 0.2107], ["Si", 0.625, 0.875, 0.2107], ["Si", 0.875, 0.625, 0.2107], ["Si", 0.0, 0.25, 0.1686], ["Si", 0.25, 0.0, 0.1686], ["Si", 0.0, 0.75, 0.1686], ["Si", 0.25, 0.5, 0.1686], ["Si", 0.5, 0.25, 0.1686], ["Si", 0.75, 0.0, 0.1686], ["Si", 0.5, 0.75, 0.1686], ["Si", 0.75, 0.5, 0.1686], ["Si", 0.125, 0.125, 0.1264], ["Si", 0.375, 0.375, 0.1264], ["Si", 0.125, 0.625, 0.1264], ["Si", 0.375, 0.875, 0.1264], ["Si", 0.625, 0.125, 0.1264], ["Si", 0.875, 0.375, 0.1264], ["Si", 0.625, 0.625, 0.1264], ["Si", 0.875, 0.875, 0.1264], ["Si", 0.9974, 0.006, 0.0837], ["Si", 0.2503, 0.2467, 0.0827], ["Si", 0.0053, 0.4989, 0.0845], ["Si", 0.2506, 0.7482, 0.0838], ["Si", 0.5007, 0.0013, 0.0831], ["Si", 0.7538, 0.2457, 0.0821], ["Si", 0.5041, 0.4983, 0.0844], ["Si", 0.7462, 0.7518, 0.0838], ["Si", 0.1316, 0.379, 0.0399], ["Si", 0.3758, 0.1219, 0.0393], ["Si", 0.1266, 0.8828, 0.0444], ["Si", 0.3847, 0.6267, 0.0419], ["Si", 0.6285, 0.3745, 0.0414], ["Si", 0.8808, 0.1264, 0.0352], ["Si", 0.6269, 0.8812, 0.0394], ["Si", 0.8809, 0.6288, 0.045], ["Si", 0.9918, 0.279, 0.9947], ["Si", 0.2652, 0.9774, 0.9971], ["Si", 0.987, 0.772, 0.0038], ["Si", 0.2873, 0.478, 0.9995], ["Si", 0.4887, 0.2646, 0.9992], ["Si", 0.7749, 0.9746, 0.9938], ["Si", 0.4837, 0.7725, 0.9984], ["Si", 0.7799, 0.485, 0.004], ["O", 0.9398, 0.5986, 0.8168], ["In", 0.2007, 0.7996, 0.6114], ["In", 0.7995, 0.2824, 0.759], ["Sc", 0.5159, 0.9113, 0.5971], ["O", 0.9978, 0.5071, 0.9064], ["O", 0.5485, 0.761, 0.6426], ["O", 0.8814, 0.7502, 0.8917], ["In", 0.0329, 0.1084, 0.6933], ["In", 0.2247, 0.1028, 0.5981], ["O", 0.7856, 0.2592, 0.9024], ["O", 0.8029, 0.1369, 0.5941], ["O", 0.6079, 0.2648, 0.6527], ["O", 0.5401, 0.742, 0.5608], ["O", 0.2647, 0.7558, 0.6816], ["In", 0.1003, 0.1339, 0.7902], ["In", 0.928, 0.2884, 0.5952], ["In", 0.0893, 0.2158, 0.514], ["O", 0.7432, 0.5456, 0.9592], ["O", 0.974, 0.0598, 0.8836], ["In", 0.2595, 0.9499, 0.7032], ["Sc", 0.8659, 0.1894, 0.8493], ["O", 0.5525, 0.0346, 0.5524], ["In", 0.0634, 0.4389, 0.7955], ["O", 0.0926, 0.531, 0.5564], ["O", 0.9866, 0.766, 0.5255], ["O", 0.0533, 0.2557, 0.9495], ["O", 0.8666, 0.8754, 0.4371], ["O", 0.7679, 0.3273, 0.8206], ["In", 0.4105, 0.1111, 0.5158], ["In", 0.0487, 0.666, 0.8702], ["O", 0.3456, 0.4155, 0.6421], ["Sc", 0.7897, 0.6989, 0.835], ["Sc", 0.3869, 0.6581, 0.5427], ["In", 0.5167, 0.1579, 0.753], ["N", 0.2278, 0.5109, 0.7602], ["Sc", 0.4011, 0.4082, 0.7591], ["In", 0.266, 0.8883, 0.8431], ["O", 0.4054, 0.2716, 0.7072], ["O", 0.4059, 0.1942, 0.6013], ["O", 0.3058, 0.6517, 0.4765], ["O", 0.6656, 0.8055, 0.8725], ["O", 0.4717, 0.5407, 0.7136], ["O", 0.6026, 0.3446, 0.7506], ["O", 0.0398, 0.7177, 0.6321], ["In", 0.4136, 0.6166, 0.6569], ["O", 0.128, 0.2414, 0.7354], ["O", 0.5754, 0.5148, 0.6282], ["In", 0.4678, 0.3501, 0.504], ["O", 0.0247, 0.5607, 0.4617], ["O", 0.7573, 0.8673, 0.7161], ["O", 0.1389, 0.7658, 0.8142], ["Sc", 0.3762, 0.2026, 0.8541], ["Sc", 0.6556, 0.6575, 0.601], ["In", 0.8944, 0.7984, 0.674], ["In", 0.555, 0.9271, 0.8408], ["N", 0.2235, 0.0809, 0.5314], ["N", 0.3561, 0.8539, 0.9835], ["Sc", 0.6846, 0.6859, 0.9204], ["O", 0.0593, 0.7117, 0.9659], ["O", 0.5164, 0.0395, 0.4665], ["In", 0.8287, 0.4348, 0.912], ["O", 0.0402, 0.2761, 0.8311], ["Sc", 0.7418, 0.1286, 0.6595], ["N", 0.1021, 0.981, 0.7428], ["In", 0.2401, 0.7337, 0.9509], ["N", 0.9763, 0.6963, 0.7222], ["O", 0.252, 0.2589, 0.8962], ["O", 0.5455, 0.7156, 0.9569], ["O", 0.8053, 0.7713, 0.6122], ["O", 0.3932, 0.469, 0.551], ["O", 0.9107, 0.2445, 0.6644], ["In", 0.7106, 0.1313, 0.5334], ["O", 0.9112, 0.2792, 0.5294], ["O", 0.248, 0.5339, 0.9536], ["O", 0.1716, 0.7783, 0.4211], ["O", 0.1819, 0.5201, 0.8513], ["O", 0.0748, 0.953, 0.5878], ["O", 0.7184, 0.1344, 0.7224], ["In", 0.9442, 0.6236, 0.5856], ["O", 0.311, 0.6407, 0.6023], ["N", 0.4149, 0.7901, 0.816], ["O", 0.8793, 0.3804, 0.9862], ["O", 0.2333, 0.776, 0.5413], ["In", 0.8375, 0.5824, 0.7507], ["O", 0.3838, 0.3689, 0.9878], ["O", 0.1133, 0.4554, 0.668], ["O", 0.3752, 0.3782, 0.4292], ["Sc", 0.9273, 0.4266, 0.6788], ["O", 0.7591, 0.5134, 0.6926], ["Sc", 0.6201, 0.1659, 0.9036], ["O", 0.6409, 0.3316, 0.5456], ["In", 0.8317, 0.9365, 0.894], ["O", 0.5521, 0.4859, 0.4677], ["In", 0.2146, 0.4541, 0.5982], ["In", 0.8849, 0.9539, 0.594], ["In", 0.7794, 0.4223, 0.5082], ["In", 0.1135, 0.9226, 0.5228], ["O", 0.2127, 0.0684, 0.8428], ["In", 0.1606, 0.415, 0.9074], ["In", 0.0156, 0.8242, 0.7706], ["O", 0.722, 0.0579, 0.8588], ["O", 0.8868, 0.4631, 0.616], ["Sc", 0.604, 0.423, 0.6906], ["N", 0.2148, 0.1181, 0.6638], ["O", 0.5307, 0.2974, 0.8691], ["O", 0.3879, 0.2449, 0.7928], ["O", 0.4393, 0.0153, 0.7103], ["O", 0.1942, 0.0228, 0.9558], ["O", 0.0279, 0.0267, 0.472], ["O", 0.8482, 0.8517, 0.8021], ["In", 0.615, 0.4321, 0.8322], ["O", 0.7063, 0.5523, 0.8759], ["O", 0.7121, 0.2134, 0.4727], ["In", 0.1261, 0.6409, 0.5053], ["O", 0.1208, 0.278, 0.5834], ["Sc", 0.2297, 0.3047, 0.6885], ["O", 0.5948, 0.0052, 0.7829], ["O", 0.465, 0.5206, 0.8043], ["O", 0.1882, 0.2792, 0.4654], ["O", 0.7823, 0.5982, 0.5446], ["O", 0.5516, 0.2071, 0.9594], ["O", 0.6883, 0.6211, 0.7883], ["In", 0.5226, 0.6971, 0.764], ["In", 0.7969, 0.7753, 0.5122], ["N", 0.9333, 0.4148, 0.745], ["O", 0.3423, 0.9331, 0.6121], ["Sc", 0.4534, 0.1454, 0.6588], ["Sc", 0.1293, 0.1208, 0.9089], ["O", 0.8937, 0.1174, 0.7852], ["O", 0.731, 0.0043, 0.9466], ["O", 0.388, 0.8572, 0.4386], ["O", 0.5965, 0.0113, 0.6462], ["Sc", 0.7697, 0.9858, 0.7659], ["In", 0.1487, 0.6105, 0.7092], ["In", 0.2946, 0.6257, 0.8131], ["N", 0.8517, 0.3937, 0.4455], ["In", 0.5061, 0.3589, 0.5983], ["O", 0.8765, 0.8627, 0.986], ["O", 0.7081, 0.7144, 0.4611], ["O", 0.2026, 0.7722, 0.8912], ["In", 0.5715, 0.866, 0.6987], ["O", 0.4653, 0.0561, 0.8761], ["O", 0.801, 0.9511, 0.5358], ["O", 0.9021, 0.9904, 0.659]]}, "definitions": "The barrier for holes is the channel's valence edge less the insulator's, and that for electrons is the insulator's conduction edge less the channel's. By our own rule, the glass's valence edge passes over one filled level for every 20 anions, which in oxides usually puts it 0.2 to 0.7 eV under the highest, and with nitrogen can put it further. Its conduction edge passes over up to as many empty levels that are spread over fewer than ten atoms.", "notes_on_the_results": {"why_null": "Most of this design's stacks have no gap, so charge can cross their interfaces and pin the line-up. The mean barriers are left null, as are those of each stack with no gap."}, "run_times": ["r²SCAN and HSE06 on the channel's crystal in our DFT code (8 atoms): 26 s on 16 vCPUs (Intel Xeon).", "melt, quench and vibrations of the glass with PET-MAD, 6 runs (114 atoms): 2,376 to 3,893 s each on 4 vCPUs (AMD EPYC).", "r²SCAN relaxation of the glass in our DFT code, 6 runs (114 atoms): 214 to 729 s each on 16 vCPUs (AMD EPYC, Intel Xeon).", "levels of the glass in our DFT code, once with HSE06 and twice with dielectric-dependent PBE0, 6 runs (114 atoms): 359 to 646 s each on 16 vCPUs (AMD EPYC).", "melt and quench of the insulator on the channel with PET-MAD, 10 runs (232 atoms): 570 to 1,318 s each on 16 vCPUs (AMD EPYC, Intel Xeon).", "r²SCAN relaxation of the stack in our DFT code, 10 runs (232 atoms): 145 to 749 s each on 16 vCPUs (AMD EPYC, Intel Xeon)."]}